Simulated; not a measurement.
{"formula": "MgZn3Se4", "space_group": "P-43m", "property": "electric field gradients and quadrupole couplings", "method": {"name": "r²SCAN", "program": "dft", "known_error": "In our tests on 74 crystals, 83 quadrupole couplings of various elements lay typically 10% from the measured ones, and within 25% four times in five, though small ones can be far off."}, "notes": ["The gradients are for atoms at rest. Vzz is the tensor's principal value of largest size. A coupling is the size of eQVzz/h, for the isotope's tabulated quadrupole moment Q (Stone, IAEA, INDC(NDS)-0833, 2021).", "The remaining notes are on the crystal's structure and ground state.", "The gap in r²SCAN is typically 20 to 30% too narrow, by our tests."], "structure": {"cell": {"a": 5.738}, "sites": [["Mg", "1a", 0, 0, 0], ["Zn", "3c", 0, 0.5, 0.5], ["Se", "4e", 0.2562, 0.2562, 0.2562]], "relaxed_in": "r²SCAN", "starting_structure": "an ordered model of a disordered alloy, made by putting other elements into a structure from the Materials Project or the Crystallography Open Database and relaxing it with the learned potential PET-OMat"}, "values": {"sites": {"Mg": {"Vzz_1e21_V_per_m2": 0.0}, "Zn": {"Vzz_1e21_V_per_m2": -0.8, "asymmetry": 0.0, "Vzz_axis": "along ⟨100⟩", "isotope": "67Zn", "quadrupole_coupling_size_MHz": 2.35, "highest_NQR_line_MHz": 0.705}, "Se": {"Vzz_1e21_V_per_m2": -9.8, "asymmetry": 0.0}}}, "ground_state": {"method": "r²SCAN", "program": "dft", "energy_above_hull_meV_per_atom": 14, "magnetic_order": "none"}, "notes_on_the_results": {"notes": ["Among the atoms of Zn, Vzz lies along 3 different directions."]}, "run_times": {"this_property": ["r²SCAN single point with electric field gradients (8 atoms, 256 k-points): 8 s on 4 vCPUs (AMD EPYC)."]}}